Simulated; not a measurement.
{"material": "amorphous SiO₂/largely crystalline HfO₂ with an oxide layer of 75% Ho and 25% Gd", "family": "dipole layers between amorphous silica and largely crystalline hafnia", "design": {"dopant": "Ho", "codopant": "Gd", "share": 25}, "added_cations_1e14_per_cm2": {"Gd": 1.81, "Ho": 5.44}, "method": "Learned potentials made this structure. NEP89 quenched the two films, and PET-MAD relaxed them, and then, with every mass set to 25 u, melted the middle of the stack at 5000 K, held it at 3200 K for 4.5 ps, cooled it to 1400 K in 9 ps and then to 100 K, and relaxed it. r²SCAN in VASP at 420 eV (PAW, Γ point, dipole correction) then relaxed it for up to 12 steps, towards 0.12 eV/Å. Atoms tagged 0 stayed where the potentials put them, and those tagged 2 moved as one body. A threshold shift is the vacuum step of a blank, which is the same stack with a layer of HfO₂, less this stack's. The learned potential is poor for open 4f shells, so it melted Y in place of Gd, and only the DFT relaxation tells the two apart. There Gd is trivalent, with its 4f electrons held in the core, so their levels are left out of the gap. The learned potential is poor for open 4f shells, so it melted Y in place of Ho, and only the DFT relaxation tells the two apart. There Ho is trivalent, with its 4f electrons held in the core, so their levels are left out of the gap. Our DFT code has no PAW file of Eu, Gd or Yb with 4f in the core, so VASP calculated these cells. The undoped ones are our DFT code's.", "check_against_measurements": "This method missed its check: for six elements, differences between mean shifts were 0.32 V off, where 0.25 was allowed and predicting no change gives 0.44. That supports a large change's direction, and not its size. The other quantities are unchecked. Measured with Gd alone, in other stacks: about −0.35 V from a cap of unknown dose, though +0.11 V without the gate's silicon overlayer (Caraveo-Frescas et al., Applied Physics Letters, 2012). No measured shift was compared for Ho.", "limits": "There is no silicon channel, gate metal or fixed charge, and the layer was put at the interface by hand. The potentials have no explicit long-range electrostatics. PET-MAD's energies favour large dipoles more than r²SCAN's do, so it probably exaggerates differences between layers. The slab's free faces can set its gap. The melt's height is fixed by an assumed volume for each oxide, which the added thickness mostly repeats.", "note": "This is one small glass. Its step scatters from glass to glass by 0.6 to 1.2 V, depending on the layer, so only the mean of many is a prediction. A state's shares are of its weight inside VASP's PAW spheres, and another division would give other shares.", "caution": "Some of these results are doubtful; see the notes after them.", "zero_of_the_shifts": "The blank only adds HfO₂ to HfO₂, which should shift nothing, yet its vacuum step lies 0.26 ± 0.05 V from that of the stack with no layer, for an unknown cause. So the zero of these shifts is unsure by about that much, and those from the blank were mostly more negative than the measured ones. This layer's mean shift is negative from the blank and positive from the stack with no layer, so the calculation doesn't show which way it moves a threshold.", "threshold_shift_of_all_cells_V": {"mean": -0.245, "standard_error": 0.076, "cells": 127, "mean_from_the_stack_with_no_layer": 0.015}, "r2SCAN": {"vacuum_step_hafnia_less_silica_eV": -0.913, "slab_gap_eV": 4.216, "highest_filled_state_shares": {"O": 0.89, "Si": 0.0, "Hf": 0.03, "Gd": 0.03, "Ho": 0.05}, "lowest_empty_state_shares": {"O": 0.15, "Si": 0.01, "Hf": 0.79, "Gd": 0.01, "Ho": 0.04}, "threshold_shift_V": -0.456, "largest_force_left_eV_per_angstrom": 0.154, "dopants": {"Gd": {"effective_coordination_number": 5.4, "oxygen_bond_angstrom": 2.282, "share_of_its_oxygens_on_Si": 0.75, "share_of_its_oxygens_on_Hf": 0.33}, "Ho": {"effective_coordination_number": 4.89, "oxygen_bond_angstrom": 2.227, "share_of_its_oxygens_on_Si": 0.36, "share_of_its_oxygens_on_Hf": 0.68}}, "Si_O_Si_bridges": 41, "oxygens_on_one_Si": 14, "O_O_bonds": 0}, "structure_from_the_learned_potentials": {"cell_angstrom": [10.5, 10.5, 29.0], "elements": "O O Si O O O O Si Si O O Si O O O Si O O Si Si Si O O Si O O O Si O O Si Si O O O O O Si Si O O O Si Si O O Si O O Si O O O O O O O O O Si O Si Si O O O O Si Si O O Si Hf O O O Hf Hf O O O Hf O Hf O Hf Hf O O Hf Hf O O O O Hf O O O O Hf Hf O Hf Hf O O O O O O O O O Hf Hf Hf Hf O O O O O Hf O O Hf O O O O Hf O O O Hf Hf O O O Hf O O O Gd O O O Ho Ho O O O Ho O O O Gd Ho O O Ho O Ho", "tags": "10001011101011000110110111110011001110110101000100010101111001010000100011221212111121222222212221121212211211221112122212211111111212221122122111111111111111111111", "positions_angstrom": [[9.838, 2.477, 11.122], [0.514, 7.755, 7.976], [7.578, 5.099, 6.014], [5.448, 2.96, 7.368], [1.201, 1.367, 12.622], [6.96, 9.418, 5.797], [10.235, 5.584, 11.776], [8.308, 2.923, 11.107], [2.802, 0.456, 9.529], [1.35, 4.02, 5.43], [4.797, 2.04, 16.09], [0.034, 3.964, 6.414], [1.474, 1.304, 9.993], [0.252, 5.687, 19.86], [3.249, 5.728, 5.66], [6.077, 6.374, 8.268], [7.47, 6.648, 5.44], [9.566, 6.321, 9.37], [0.927, 2.152, 11.274], [3.808, 7.034, 6.424], [5.027, 5.045, 10.66], [5.658, 4.265, 11.946], [5.039, 7.69, 5.595], [8.064, 8.903, 11.675], [1.592, 3.67, 11.278], [6.688, 9.169, 12.602], [7.928, 9.775, 10.276], [6.169, 3.23, 13.125], [6.71, 7.757, 7.701], [0.316, 5.029, 7.606], [7.906, 0.562, 9.249], [4.021, 1.823, 14.66], [4.504, 6.445, 7.798], [2.979, 3.756, 7.501], [8.13, 7.226, 11.439], [3.624, 10.428, 10.792], [9.296, 9.407, 12.601], [4.164, 3.02, 8.325], [8.969, 5.945, 10.804], [0.791, 8.58, 15.479], [4.05, 3.232, 5.177], [1.572, 5.936, 9.871], [5.555, 2.891, 5.762], [3.43, 6.679, 12.718], [9.461, 0.794, 8.608], [3.743, 1.508, 8.734], [9.966, 0.881, 7.079], [7.554, 1.953, 10.036], [0.534, 10.145, 6.766], [2.902, 4.169, 5.91], [2.411, 9.718, 8.505], [6.079, 6.002, 9.835], [6.595, 4.036, 5.25], [5.207, 1.911, 13.413], [0.008, 2.388, 6.802], [3.323, 0.41, 14.279], [8.943, 9.554, 16.651], [6.292, 4.151, 14.446], [4.009, 6.143, 11.264], [0.559, 6.25, 8.617], [9.084, 4.483, 5.848], [5.237, 7.909, 16.614], [1.488, 8.949, 7.42], [4.449, 3.921, 9.658], [8.576, 0.774, 6.268], [6.12, 1.372, 5.587], [6.996, 5.216, 7.55], [7.029, 0.372, 6.523], [1.276, 5.252, 11.356], [2.605, 8.134, 6.534], [6.599, 0.377, 8.147], [6.583, 7.89, 6.077], [1.808, 2.122, 17.972], [5.748, 6.367, 16.211], [6.603, 5.568, 23.814], [1.684, 0.32, 22.009], [4.429, 3.784, 19.639], [2.795, 9.067, 22.29], [7.594, 1.477, 15.945], [9.46, 3.818, 21.81], [0.709, 2.401, 16.259], [9.477, 1.142, 16.574], [8.782, 2.074, 20.306], [9.412, 3.895, 19.69], [4.16, 2.07, 23.779], [1.698, 5.447, 18.411], [0.208, 0.316, 23.396], [4.214, 0.32, 21.814], [9.409, 2.069, 23.77], [2.798, 2.07, 22.299], [8.045, 5.567, 22.287], [9.408, 5.572, 23.766], [6.604, 9.063, 23.815], [2.963, 2.065, 20.088], [1.352, 2.068, 23.823], [5.459, 0.314, 23.4], [4.211, 3.817, 21.815], [3.521, 9.066, 20.099], [9.904, 5.529, 15.454], [6.93, 3.815, 22.008], [4.276, 7.154, 19.732], [5.458, 7.315, 23.393], [0.244, 9.058, 19.668], [5.458, 3.816, 23.4], [8.046, 2.067, 22.292], [8.107, 0.695, 18.305], [2.986, 5.46, 20.168], [1.681, 3.818, 22.009], [5.655, 7.85, 18.268], [5.678, 0.071, 18.177], [9.458, 7.316, 21.803], [6.931, 0.316, 22.005], [3.028, 7.005, 18.242], [2.015, 5.797, 12.732], [6.454, 2.019, 17.574], [0.206, 3.818, 23.398], [9.755, 7.378, 16.066], [2.795, 5.569, 22.293], [1.35, 5.57, 23.817], [9.462, 0.321, 21.808], [8.252, 5.602, 20.09], [4.209, 7.315, 21.809], [6.603, 2.064, 23.819], [4.198, 0.434, 19.564], [5.608, 3.911, 17.707], [0.66, 3.558, 18.781], [9.506, 0.196, 19.753], [6.384, 8.945, 16.07], [3.808, 8.401, 16.201], [3.125, 3.767, 18.063], [2.859, 0.374, 18.024], [0.206, 7.317, 23.39], [8.129, 9.077, 19.968], [1.677, 7.318, 21.998], [4.161, 9.065, 23.765], [8.045, 9.066, 22.285], [7.329, 9.3, 17.949], [0.471, 7.101, 17.796], [6.929, 7.317, 21.998], [1.352, 9.064, 23.815], [9.709, 7.358, 19.56], [9.41, 9.068, 23.76], [4.159, 5.57, 23.77], [5.537, 2.113, 19.572], [4.25, 4.483, 16.012], [3.116, 3.179, 14.572], [5.509, 5.53, 19.766], [3.124, 8.262, 12.742], [7.95, 9.836, 14.547], [6.646, 6.301, 14.122], [8.153, 4.522, 10.784], [8.263, 7.642, 14.68], [8.166, 3.568, 18.111], [2.041, 8.787, 17.36], [4.472, 6.263, 13.869], [7.591, 2.66, 12.559], [2.128, 5.217, 16.318], [4.465, 9.955, 12.6], [7.022, 5.53, 18.193], [0.194, 0.894, 18.288], [8.402, 7.33, 17.859], [1.002, 4.192, 14.91], [9.854, 0.501, 14.75], [0.895, 10.013, 13.671]]}, "structure_after_r2SCAN": {"cell_angstrom": [10.5, 10.5, 29.0], "elements": "O O Si O O O O Si Si O O Si O O O Si O O Si Si Si O O Si O O O Si O O Si Si O O O O O Si Si O O O Si Si O O Si O O Si O O O O O O O O O Si O Si Si O O O O Si Si O O Si Hf O O O Hf Hf O O O Hf O Hf O Hf Hf O O Hf Hf O O O O Hf O O O O Hf Hf O Hf Hf O O O O O O O O O Hf Hf Hf Hf O O O O O Hf O O Hf O O O O Hf O O O Hf Hf O O O Hf O O O Gd O O O Ho Ho O O O Ho O O O Gd Ho O O Ho O Ho", "tags": "10001011101011000110110111110011001110110101000100010101111001010000100011221212111121222222212221121212211211221112122212211111111212221122122111111111111111111111", "positions_angstrom": [[9.911, 2.448, 11.038], [0.514, 7.755, 7.976], [7.578, 5.099, 6.014], [5.448, 2.96, 7.368], [1.322, 1.323, 12.515], [6.96, 9.418, 5.797], [10.255, 5.48, 11.708], [8.383, 2.874, 11.032], [2.823, 0.441, 9.513], [1.35, 4.02, 5.43], [4.964, 2.088, 15.867], [0.034, 3.964, 6.414], [1.476, 1.279, 9.899], [0.456, 5.717, 19.47], [3.249, 5.728, 5.66], [6.077, 6.374, 8.268], [7.47, 6.648, 5.44], [9.57, 6.341, 9.344], [0.991, 2.119, 11.199], [3.808, 7.034, 6.424], [5.039, 5.063, 10.616], [5.755, 4.324, 11.861], [5.039, 7.69, 5.595], [8.118, 8.792, 11.532], [1.658, 3.635, 11.208], [6.771, 9.072, 12.47], [7.949, 9.629, 10.124], [6.299, 3.288, 13.026], [6.71, 7.757, 7.701], [0.316, 5.029, 7.606], [7.918, 0.498, 9.224], [4.16, 1.877, 14.462], [4.504, 6.445, 7.798], [2.979, 3.756, 7.501], [8.127, 7.098, 11.414], [3.64, 10.405, 10.771], [9.411, 9.317, 12.345], [4.164, 3.02, 8.325], [8.987, 5.855, 10.742], [0.947, 8.582, 15.145], [4.05, 3.232, 5.177], [1.585, 5.939, 9.843], [5.555, 2.891, 5.762], [3.41, 6.71, 12.601], [9.461, 0.794, 8.608], [3.743, 1.508, 8.734], [9.966, 0.881, 7.079], [7.573, 1.842, 10.074], [0.534, 10.145, 6.766], [2.902, 4.169, 5.91], [2.411, 9.718, 8.505], [6.101, 6.034, 9.83], [6.595, 4.036, 5.25], [5.347, 1.969, 13.24], [0.008, 2.388, 6.802], [3.464, 0.456, 14.144], [9.129, 9.576, 16.328], [6.438, 4.276, 14.29], [3.969, 6.142, 11.155], [0.559, 6.25, 8.617], [9.084, 4.483, 5.848], [5.419, 8.022, 16.27], [1.488, 8.949, 7.42], [4.464, 3.93, 9.634], [8.576, 0.774, 6.268], [6.12, 1.372, 5.587], [6.996, 5.216, 7.55], [7.029, 0.372, 6.523], [1.308, 5.2, 11.292], [2.605, 8.134, 6.534], [6.599, 0.377, 8.147], [6.583, 7.89, 6.077], [2.021, 2.171, 17.563], [5.961, 6.494, 15.878], [6.873, 5.611, 23.37], [1.954, 0.363, 21.564], [4.646, 3.856, 19.213], [3.065, 9.11, 21.846], [7.771, 1.492, 15.59], [9.731, 3.861, 21.365], [0.866, 2.445, 15.886], [9.671, 1.192, 16.205], [9.042, 2.119, 19.878], [9.629, 3.941, 19.266], [4.43, 2.113, 23.334], [1.886, 5.488, 18.03], [0.478, 0.36, 22.951], [4.484, 0.364, 21.37], [9.679, 2.113, 23.325], [3.068, 2.113, 21.855], [8.315, 5.61, 21.842], [9.678, 5.616, 23.321], [6.874, 9.106, 23.37], [3.176, 2.117, 19.653], [1.622, 2.111, 23.378], [5.729, 0.357, 22.955], [4.481, 3.86, 21.371], [3.708, 9.112, 19.672], [10.035, 5.535, 15.171], [7.2, 3.858, 21.563], [4.465, 7.206, 19.303], [5.728, 7.358, 22.948], [0.464, 9.096, 19.214], [5.729, 3.859, 22.956], [8.316, 2.11, 21.848], [8.335, 0.743, 17.927], [3.204, 5.511, 19.747], [1.951, 3.861, 21.564], [5.837, 7.962, 17.915], [5.918, 0.121, 17.853], [9.728, 7.36, 21.359], [7.201, 0.359, 21.56], [3.24, 7.025, 17.794], [2.04, 5.75, 12.671], [6.663, 2.095, 17.228], [0.476, 3.861, 22.953], [9.915, 7.386, 15.753], [3.065, 5.612, 21.848], [1.62, 5.613, 23.372], [9.732, 0.364, 21.363], [8.471, 5.64, 19.666], [4.479, 7.358, 21.364], [6.873, 2.107, 23.374], [4.389, 0.479, 19.137], [5.806, 3.983, 17.364], [0.851, 3.603, 18.346], [9.751, 0.243, 19.329], [6.555, 9.068, 15.737], [3.993, 8.502, 15.819], [3.307, 3.836, 17.668], [3.058, 0.419, 17.608], [0.476, 7.36, 22.945], [8.382, 9.12, 19.576], [1.948, 7.361, 21.553], [4.431, 9.109, 23.32], [8.315, 9.11, 21.84], [7.539, 9.353, 17.616], [0.667, 7.14, 17.433], [7.199, 7.36, 21.553], [1.622, 9.108, 23.37], [9.928, 7.397, 19.162], [9.68, 9.111, 23.316], [4.429, 5.613, 23.326], [5.722, 2.172, 19.165], [4.401, 4.639, 15.7], [3.269, 3.236, 14.326], [5.711, 5.613, 19.338], [2.97, 8.264, 12.583], [8.096, 9.866, 14.309], [6.78, 6.41, 13.808], [8.198, 4.442, 10.606], [8.4, 7.665, 14.419], [8.347, 3.604, 17.718], [2.214, 8.826, 16.987], [4.556, 6.393, 13.675], [7.733, 2.722, 12.509], [2.224, 5.273, 15.96], [4.518, 9.857, 12.578], [7.227, 5.574, 17.802], [0.438, 0.93, 17.879], [8.586, 7.368, 17.496], [1.119, 4.221, 14.593], [9.999, 0.469, 14.422], [0.951, 9.882, 13.347]]}, "notes_on_the_results": {"known_limit": "Where our DFT code holds a lanthanide's 4f shell in the core, it uses pslibrary's PAW files with an added f projector. That projector was set by agreement with VASP, so a repeat in VASP isn't wholly independent. "}, "run_times": ["melt and quench of 2 cells with the learned potential PET-MAD, 64 runs (164 atoms): 2,476 to 5,236 s each on 4 vCPUs (AMD EPYC, Intel Xeon).", "r²SCAN relaxation in VASP, 128 runs (164 atoms): 1,748 to 6,874 s each on 16 vCPUs (AMD EPYC, Intel Xeon).", "HSE06 single point in VASP, 4 runs (164 atoms): 1,313 to 2,103 s each on 16 vCPUs (AMD EPYC, Intel Xeon)."]}